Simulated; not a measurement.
{"formula": "Mn3(AsO4)2", "space_group": "P2_1/c", "property": "band gap and magnetic moments under pressure", "method": {"name": "r²SCAN+U (U = 1.7 eV on Mn), from cells of slightly less and more volume with the shape and atoms relaxed, at 0 K", "program": "dft", "known_error": "In our tests of r²SCAN on nine mostly stiff crystals without moments, the gap's dE/d ln V was on average 1.0 eV from the measured one and its dE/dP 7 meV per GPa, though a soft crystal's error per GPa can be many times that, and those tests say nothing of a magnet's slopes."}, "notes": ["The remaining notes are on the crystal's structure and ground state.", "In our tests on oxides of divalent Mn or Ni, the gap in r²SCAN with a U was mostly too narrow, by up to 1.8 eV.", "r²SCAN+U can choose the wrong magnetic order, or give one to a crystal that really has none."], "caution": "The crystal's structure or ground state is in some doubt; see the notes after the results.", "structure": {"cell": {"a": 5.458, "b": 6.85, "c": 10.127, "beta": 115.96}, "sites": [["Mn", "2a", 0, 0, 0], ["Mn", "4e", 0.2745, 0.1477, 0.3773], ["As", "4e", 0.3476, 0.6582, 0.3052], ["O", "4e", 0.1174, 0.6997, 0.1302], ["O", "4e", 0.232, 0.0322, 0.8688], ["O", "4e", 0.3383, 0.1188, 0.1862], ["O", "4e", 0.3782, 0.6528, 0.9187]], "relaxed_in": "r²SCAN+U (U = 1.7 eV on Mn)", "starting_structure": "a measured one from the Crystallography Open Database"}, "values": {"gap_slope_with_pressure_meV_per_GPa": -17.1, "gap_slope_with_log_volume_eV": 1.33, "least_direct_gap_slope_with_log_volume_eV": 1.51, "log_moment_slope_with_log_volume": 0.05, "hydrostatic_bulk_modulus_GPa": 77.9}, "ground_state": {"method": "r²SCAN+U", "program": "dft", "energy_above_hull_meV_per_atom": 0, "band_gap_eV": 2.15, "magnetic_order": "ferrimagnetic", "kind_of_order_is_decided_in_this_method": false}, "notes_on_the_results": {"notes": ["With 2% less and more volume (steps of 0.02 in ln V), and the shape and atoms relaxed, in the same magnetic order, the pressure changes by +1.63 and −1.48 GPa, which is a bulk modulus of 77.9 GPa. Each 1% of volume changes a by 0.13%, b by 0.36% and c by 0.49%, and the angles too.", "The r²SCAN+U gap changes by −25 meV when squeezed and by +28 meV when stretched, so dE/d ln V is 1.33 eV and dE/dP is −17.1 meV per GPa.", "The least direct gap changes by −29 meV when squeezed and by +31 meV when stretched, so its dE/d ln V is 1.51 eV and its dE/dP is −19.3 meV per GPa.", "The integral of the spin density's size, which is 1.13 μB per atom, changes by −0.10% when squeezed and by +0.10% when stretched, so d ln m/d ln V is 0.05. The net moment doesn't change.", "The remaining notes are on the crystal's structure and ground state.", "The magnetic order is undecided, since the lowest states are too close to rank with confidence.", "The gap depends on the order: in r²SCAN+U and on the same k-points, another state, with opposed spins and no net moment, has a gap that is 0.21 eV wider."]}, "run_times": {"this_property": ["r²SCAN+U relaxation in a fixed cell, 9 runs (26 atoms, 120 k-points, spin-polarised): from 30 s (2 steps) to 93 s (5 steps) on 16 vCPUs (AMD EPYC), summing to 8.5 min.", "r²SCAN+U single point with band energies, 3 runs (26 atoms, 120 k-points, bands at 57 k-points, spin-polarised): 37 to 90 s each on 16 vCPUs, summing to 2.9 min.", "Together these used 3.1 vCPU-hours."]}}